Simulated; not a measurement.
{"formula": "CeCu5Au", "space_group": "Pnma", "property": "a calculation that gave no result", "of": {"calculation": "the analysis of the Fermi level"}, "method": {"name": "the analysis of the Fermi level, for the crystal as relaxed in r²SCAN", "program": "dft"}, "notes": ["The remaining notes are on the crystal's structure and ground state.", "r²SCAN leaves the 4f electron of trivalent Ce at the Fermi level, which can make an insulator a metal. A partly filled 4f shell has several states in r²SCAN, and a calculation can end in one that is up to 0.1 eV per atom above the lowest.", "r²SCAN can give a metal moments that are too large, or that the real one lacks, and can choose the wrong order."], "structure": {"cell": {"a": 8.202, "b": 5.019, "c": 10.337}, "sites": [["Ce", "4c", 0.2393, 0.25, 0.0641], ["Cu", "4c", 0.0881, 0.25, 0.5158], ["Cu", "4c", 0.185, 0.25, 0.7462], ["Cu", "4c", 0.4452, 0.25, 0.6083], ["Cu", "8d", 0.0655, 0.0003, 0.3131], ["Au", "4c", 0.3587, 0.25, 0.3631]], "relaxed_in": "r²SCAN", "starting_structure": "a measured one from the Crystallography Open Database"}, "ground_state": {"method": "r²SCAN", "program": "dft", "energy_above_hull_meV_per_atom": 0, "magnetic_order": "antiferromagnetic"}, "notes_on_the_results": {"notes": ["The DFT code has no result, since this run didn't finish."]}, "run_times": {"this_calculation": ["r²SCAN single point with density of states, with its SCF unconverged, 2 runs (56 atoms, 4×4×4 k-mesh, 448-point k-mesh for the density of states, spin-polarised): 89 min to 3.2 h each on 16 vCPUs (AMD EPYC).", "r²SCAN single point with density of states, out of memory (56 atoms, 4×4×4 k-mesh, 448-point k-mesh for the density of states, spin-polarised): 4 s on 32 vCPUs (Intel Xeon).", "Together these used 76 vCPU-hours."]}}